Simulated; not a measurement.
{"material": "amorphous La₀.₇Ba₀.₃O₁.₃₅ on Si", "family": "amorphous insulators on silicon, germanium and other cubic channels", "design": {"channel": "Si", "host": "La", "guest": "Ba", "share": 0.3, "nitrogen": 0}, "what": "one cell of amorphous La₀.₇Ba₀.₃O₁.₃₅", "formula": "Ba12La28O54", "method": "Quenched from the melt with the learned potential PET-MAD, which also gave the vibrations, and relaxed with its cell in r²SCAN (our DFT code). The gap with vibrations is from one snapshot, so its difference from the gap at rest is noisy. A gap is at Γ. It passes over one filled level for every 20 anions, and up to as many empty ones that are spread over fewer than ten atoms. The optical permittivity is from r²SCAN in VASP.", "check_against_measurements": {"summary": "This method failed its check, against internal photoemission from one group on 12 channels and photoemission from seven groups on silicon. Between channels, a change in the insulator's conduction edge over the channel's valence edge was 0.68 eV off (root mean square), where 0.5 was allowed and predicting no change gives 0.70. A change of insulator was 0.69 eV off for electrons, against 0.64, and 0.87 for holes, against 0.92. Without silica, both were about twice as far off as predicting no change. Against internal photoemission, the conduction edges of insulators other than silica lay 0.5 eV too low on silicon, on average, and 0.5 eV too high on germanium. Barriers for holes were 0.7 eV too high on average, and Al₂O₃'s and HfO₂'s on silicon 0.9 to 2.3 eV too high. Nine of the alloy channels weren't compared, SiGe among them. The channel's gap, which the barrier for electrons subtracts, is unchecked, as are the density, the permittivity and the bonds.", "properties": {}}, "caveats": ["By our own rule, a cell is partly crystallised if its cations' strongest Bragg peak is over half a perfect crystal's. Glassy ones have 0.15 to 0.4 of it, and some lie between.", "The hybrid's gaps of these glasses can miss those of real films by about 2 eV either way. Silica's is 9.9 eV against a measured 8.9 (Afanas'ev and Stesmans, 2000)."], "quench_ps": 13.8, "partly_crystallised": false, "density_g_cm3": 5.597, "optical_permittivity_zz": 3.901, "gap_ev": {"r2scan": 2.812, "hse06": 3.742, "dielectric_dependent_pbe0": 4.525, "dielectric_dependent_pbe0_with_vibrations": 4.248}, "cations": {"Ba": {"anions_around": 5.167, "median_bond_angstrom": 2.715}, "La": {"anions_around": 5.929, "median_bond_angstrom": 2.435}}, "largest_force_left_ev_angstrom": 0.044, "structure_from_learned_potential": {"lattice_angstrom": [[12.41, 0.0, 0.0], [0.0, 12.41, 0.0], [0.0, 0.0, 12.41]], "sites_fractional": [["Ba", 0.0309, 0.2249, 0.7673], ["O", 0.9394, 0.9063, 0.4314], ["La", 0.1819, 0.2627, 0.2109], ["Ba", 0.456, 0.5886, 0.9178], ["O", 0.1407, 0.9244, 0.217], ["Ba", 0.2039, 0.5098, 0.6458], ["Ba", 0.365, 0.3189, 0.8557], ["O", 0.4073, 0.1116, 0.4208], ["O", 0.7225, 0.4233, 0.0895], ["La", 0.7789, 0.2469, 0.4022], ["O", 0.7912, 0.1653, 0.9814], ["O", 0.5922, 0.188, 0.1299], ["O", 0.9533, 0.6877, 0.9052], ["La", 0.139, 0.8422, 0.7992], ["O", 0.2754, 0.7431, 0.9101], ["La", 0.8139, 0.9971, 0.5691], ["O", 0.6777, 0.682, 0.8918], ["Ba", 0.4451, 0.8612, 0.8547], ["O", 0.1417, 0.7076, 0.6625], ["O", 0.185, 0.2186, 0.5974], ["O", 0.2899, 0.4951, 0.8249], ["La", 0.162, 0.0743, 0.9956], ["O", 0.0538, 0.1603, 0.1366], ["La", 0.052, 0.3012, 0.469], ["La", 0.8323, 0.4641, 0.666], ["La", 0.9621, 0.8142, 0.0574], ["O", 0.2958, 0.1436, 0.1497], ["La", 0.298, 0.7791, 0.5453], ["O", 0.8387, 0.6487, 0.6372], ["O", 0.6688, 0.3793, 0.3265], ["O", 0.5914, 0.9679, 0.9803], ["La", 0.7422, 0.0472, 0.127], ["O", 0.783, 0.4228, 0.8374], ["O", 0.9371, 0.1479, 0.4837], ["La", 0.4589, 0.0606, 0.0838], ["O", 0.9549, 0.8681, 0.6721], ["O", 0.8844, 0.9265, 0.1909], ["O", 0.8095, 0.8918, 0.951], ["La", 0.8015, 0.81, 0.3197], ["La", 0.2956, 0.5332, 0.3484], ["O", 0.8254, 0.1418, 0.2583], ["La", 0.2785, 0.0077, 0.319], ["Ba", 0.1239, 0.5705, 0.9561], ["O", 0.1856, 0.2293, 0.8983], ["O", 0.1945, 0.8851, 0.4478], ["Ba", 0.6263, 0.752, 0.5741], ["O", 0.798, 0.6963, 0.1319], ["O", 0.2106, 0.3663, 0.3684], ["La", 0.6583, 0.7969, 0.0413], ["O", 0.6519, 0.907, 0.2291], ["O", 0.1105, 0.7049, 0.1176], ["O", 0.4724, 0.7473, 0.0474], ["La", 0.5601, 0.3731, 0.1713], ["O", 0.9282, 0.3531, 0.3397], ["O", 0.3356, 0.0006, 0.9493], ["O", 0.9669, 0.4734, 0.0482], ["O", 0.5044, 0.3984, 0.9884], ["La", 0.576, 0.4849, 0.4447], ["O", 0.9438, 0.6827, 0.3655], ["La", 0.7217, 0.037, 0.8488], ["O", 0.4325, 0.249, 0.6508], ["O", 0.3866, 0.4717, 0.5034], ["O", 0.1079, 0.8963, 0.9779], ["O", 0.1863, 0.642, 0.4544], ["La", 0.1155, 0.7542, 0.3048], ["La", 0.9897, 0.044, 0.2943], ["O", 0.4657, 0.8341, 0.4654], ["Ba", 0.4971, 0.7349, 0.2641], ["La", 0.5567, 0.9881, 0.3895], ["O", 0.4179, 0.9423, 0.22], ["Ba", 0.3117, 0.0874, 0.7355], ["O", 0.2957, 0.7055, 0.2547], ["Ba", 0.8317, 0.531, 0.2782], ["Ba", 0.0899, 0.0174, 0.5653], ["La", 0.819, 0.5551, 0.9828], ["O", 0.7874, 0.1365, 0.7007], ["La", 0.6191, 0.2199, 0.6452], ["O", 0.6649, 0.6388, 0.3992], ["O", 0.4723, 0.5061, 0.2803], ["O", 0.1204, 0.0339, 0.7785], ["O", 0.5842, 0.181, 0.8276], ["O", 0.3036, 0.8883, 0.6958], ["La", 0.8262, 0.7737, 0.7907], ["O", 0.706, 0.9014, 0.708], ["O", 0.1478, 0.1495, 0.3533], ["O", 0.0034, 0.4014, 0.6302], ["La", 0.2689, 0.8092, 0.0815], ["La", 0.6697, 0.3048, 0.9356], ["Ba", 0.9002, 0.2961, 0.118], ["O", 0.6656, 0.1151, 0.4911], ["La", 0.3383, 0.2662, 0.4968], ["O", 0.6984, 0.377, 0.5649], ["O", 0.7041, 0.8886, 0.4614], ["La", 0.9895, 0.7295, 0.5486]]}, "structure_after_r2scan": {"lattice_angstrom": [[12.158, 0.208, 0.309], [0.208, 12.395, 0.258], [0.309, 0.258, 12.621]], "sites_fractional": [["Ba", 0.9802, 0.2043, 0.7828], ["O", 0.9383, 0.8951, 0.4287], ["La", 0.1674, 0.2634, 0.2168], ["Ba", 0.4592, 0.5896, 0.9302], ["O", 0.1481, 0.9202, 0.2306], ["Ba", 0.1879, 0.5008, 0.6798], ["Ba", 0.3529, 0.3077, 0.9074], ["O", 0.4248, 0.1271, 0.3272], ["O", 0.7207, 0.416, 0.0808], ["La", 0.7956, 0.2501, 0.3991], ["O", 0.8046, 0.1625, 0.959], ["O", 0.6069, 0.1887, 0.1167], ["O", 0.9548, 0.6839, 0.9062], ["La", 0.1523, 0.8419, 0.8061], ["O", 0.2889, 0.7461, 0.9125], ["La", 0.8087, 0.9934, 0.5679], ["O", 0.6758, 0.6823, 0.9019], ["Ba", 0.4514, 0.8728, 0.8508], ["O", 0.145, 0.7077, 0.6746], ["O", 0.2041, 0.192, 0.5617], ["O", 0.2867, 0.4881, 0.8472], ["La", 0.158, 0.0818, 0.989], ["O", 0.0515, 0.1522, 0.1376], ["La", 0.0641, 0.2887, 0.4788], ["La", 0.8339, 0.4654, 0.6705], ["La", 0.9575, 0.8091, 0.0529], ["O", 0.2903, 0.197, 0.0911], ["La", 0.2993, 0.7629, 0.5543], ["O", 0.8445, 0.6481, 0.6462], ["O", 0.6996, 0.399, 0.3188], ["O", 0.5866, 0.9754, 0.9875], ["La", 0.7519, 0.0443, 0.1185], ["O", 0.785, 0.4211, 0.8418], ["O", 0.938, 0.1399, 0.4848], ["La", 0.4485, 0.0723, 0.0874], ["O", 0.9379, 0.8712, 0.6647], ["O", 0.8902, 0.9202, 0.1909], ["O", 0.8065, 0.8925, 0.9474], ["La", 0.7992, 0.8018, 0.3251], ["La", 0.3017, 0.5384, 0.3744], ["O", 0.8073, 0.1322, 0.2648], ["La", 0.2882, 0.9824, 0.3343], ["Ba", 0.1281, 0.5707, 0.9761], ["O", 0.1675, 0.2252, 0.8679], ["O", 0.185, 0.8628, 0.456], ["Ba", 0.5939, 0.7685, 0.5655], ["O", 0.7973, 0.6919, 0.1281], ["O", 0.215, 0.3673, 0.3768], ["La", 0.6509, 0.798, 0.0471], ["O", 0.6476, 0.9139, 0.2244], ["O", 0.1057, 0.7036, 0.1291], ["O", 0.4733, 0.736, 0.0607], ["La", 0.567, 0.3567, 0.1891], ["O", 0.965, 0.3259, 0.3185], ["O", 0.3359, 0.0041, 0.9546], ["O", 0.9666, 0.4716, 0.0661], ["O", 0.4959, 0.4001, 0.0202], ["La", 0.5948, 0.4971, 0.4453], ["O", 0.9413, 0.6733, 0.3707], ["La", 0.7107, 0.0376, 0.8477], ["O", 0.4373, 0.2527, 0.6055], ["O", 0.4267, 0.6126, 0.4941], ["O", 0.1112, 0.8981, 0.9832], ["O", 0.1699, 0.6274, 0.4728], ["La", 0.1114, 0.7494, 0.3085], ["La", 0.9925, 0.0359, 0.2946], ["O", 0.446, 0.8846, 0.4375], ["Ba", 0.4916, 0.7524, 0.2782], ["La", 0.5786, 0.0165, 0.3729], ["O", 0.3887, 0.9275, 0.1889], ["Ba", 0.2985, 0.1128, 0.7237], ["O", 0.2958, 0.6891, 0.2629], ["Ba", 0.8729, 0.5249, 0.2598], ["Ba", 0.091, 0.0073, 0.5694], ["La", 0.8151, 0.5528, 0.9829], ["O", 0.7845, 0.1323, 0.6986], ["La", 0.617, 0.2313, 0.6451], ["O", 0.6644, 0.6609, 0.3935], ["O", 0.4585, 0.4118, 0.3513], ["O", 0.1101, 0.0285, 0.7718], ["O", 0.5688, 0.1966, 0.8285], ["O", 0.315, 0.8869, 0.6949], ["La", 0.821, 0.7738, 0.7901], ["O", 0.685, 0.9017, 0.7162], ["O", 0.1581, 0.1353, 0.3464], ["O", 0.0037, 0.3855, 0.6386], ["La", 0.2724, 0.8139, 0.084], ["La", 0.6636, 0.3036, 0.9421], ["Ba", 0.8945, 0.288, 0.112], ["O", 0.6637, 0.131, 0.4908], ["La", 0.3601, 0.2521, 0.4469], ["O", 0.7032, 0.3883, 0.567], ["O", 0.699, 0.8945, 0.4611], ["La", 0.994, 0.7304, 0.5492]]}, "run_times": ["r²SCAN and HSE06 on the channel's crystal in our DFT code (8 atoms): 26 s on 16 vCPUs (Intel Xeon).", "melt, quench and vibrations of the glass with PET-MAD, 6 runs (94 atoms): 910 to 2,899 s each on 4 vCPUs (AMD EPYC, Intel Xeon).", "r²SCAN relaxation of the glass in our DFT code, 6 runs (94 atoms): 314 to 965 s each on 16 vCPUs (AMD EPYC, Intel Xeon).", "levels of the glass in our DFT code, once with HSE06 and twice with dielectric-dependent PBE0, 6 runs (94 atoms): 373 to 571 s each on 16 vCPUs (AMD EPYC, Intel Xeon).", "melt and quench of the insulator on the channel with PET-MAD, 10 runs (205 atoms): 444 to 1,368 s each on 16 vCPUs (AMD EPYC, Intel Xeon).", "r²SCAN relaxation of the stack in our DFT code, 10 runs (205 atoms): 143 to 849 s each on 16 vCPUs (AMD EPYC, Intel Xeon)."]}